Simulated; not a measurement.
{"formula": "LaZnAsN", "space_group": "P6_3mc", "property": "electric field gradients and quadrupole couplings", "method": {"name": "r²SCAN", "program": "dft", "known_error": "In our tests on 74 crystals, none a known magnet or with a U, 83 quadrupole couplings lay typically 10% from the measured ones, but small ones can be far off, and in four salts with nearly degenerate d orbitals Fe's Mössbauer splittings were mostly 1.6 to 3 times too large."}, "notes": ["The gradients are for atoms at rest. Vzz is the tensor's principal value of largest size. A coupling is the size of eQVzz/h, for the isotope's tabulated quadrupole moment Q (Stone, IAEA, INDC(NDS)-0833, 2021).", "The gradients are those of the magnetic state, whose order, uneven filling of the orbitals or slight distortion can give a site a gradient or an asymmetry that the structure's symmetry forbids. Where it makes a site's atoms differ, the largest is given. An NQR line leaves out the hyperfine field of that order, which would split it."], "caution": "Some of these results are doubtful; see the notes after them.", "structure": {"cell": {"a": 4.02, "c": 11.683}, "sites": [["La", "2b", "1/3", "2/3", 0], ["Zn", "2a", 0, 0, 0.2143], ["As", "2b", "1/3", "2/3", 0.2953], ["N", "2a", 0, 0, 0.049]], "relaxed_in": "r²SCAN", "starting_structure": "a calculated one from the Alexandria database"}, "values": {"sites": {"La": {"Vzz_1e21_V_per_m2": 17.8, "asymmetry": 0.0, "isotope": "139La", "quadrupole_coupling_size_MHz": 88.7, "highest_NQR_line_MHz": 19.0}, "Zn": {"Vzz_1e21_V_per_m2": -6.8, "asymmetry": 0.0, "isotope": "67Zn", "quadrupole_coupling_size_MHz": 20.1, "highest_NQR_line_MHz": 6.02}, "As": {"Vzz_1e21_V_per_m2": -15.1, "asymmetry": 0.0, "Vzz_axis": "along c", "isotope": "75As", "quadrupole_coupling_size_MHz": 113, "highest_NQR_line_MHz": 56.6}, "N": {"Vzz_1e21_V_per_m2": 2.61, "asymmetry": 0.0, "isotope": "14N", "quadrupole_coupling_size_MHz": 1.29, "highest_NQR_line_MHz": 0.966}}}, "ground_state": {"method": "r²SCAN", "program": "dft", "energy_above_hull_meV_per_atom": 88, "magnetic_order": "ferromagnetic", "kind_of_order_is_decided_in_this_method": false}, "notes_on_the_results": {"notes": ["By Löwdin's projections, As's p orbital along the axis of Vzz holds 1.47 electrons, and the two across it 1.34 each on average. These counts move charge from anions to cations, so they compare only between sites with like neighbours, and to about 0.03 electron. In our tests an imbalance of under 0.2 electron followed the gradient poorly.", "At La, Zn and N, a coarser mesh of k-points may change the gradient by up to a quarter, or by 0.04 × 10²¹ V/m² where it is small.", "The remaining notes are on the crystal's structure and ground state.", "The magnetic order is undecided, since the lowest states are too close to rank with confidence. DFT often gives a metal weak moments that the real one lacks, so this one's may not be real."]}, "run_times": {"this_property": ["r²SCAN single point with electric field gradients, 2 runs (8 atoms, spin-polarised): 36 s (1,536 k-points) and 45 s (2,800 k-points) on 16 vCPUs.", "r²SCAN single point (8 atoms, 864 k-points, spin-polarised): 1.8 min on 4 vCPUs (Intel Xeon).", "Together these used 29 vCPU-minutes."]}}